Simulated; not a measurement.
{"formula": "Cs2LiCrI6", "space_group": "P-3m1", "property": "band gap", "method": {"name": "HSE06, without phonons or spin–orbit coupling, but for the values that name the coupling", "program": "dft", "known_error": "In our tests on 44 magnetic insulators of 3d metals, HSE06 missed the measured gap, mostly an edge of absorption, by 0.7 eV on average, and was usually too wide."}, "notes": ["Whether the gap is direct is judged in the zone of the magnetic cell, which is twice as large as the crystal's primitive cell and folds its bands.", "That is with the moments along c, and is only an estimate, since a magnet's band edges may be other states in the two methods.", "The remaining notes are on the crystal's structure and ground state.", "r²SCAN+U+rVV10 can choose the wrong magnetic order, or give one to a crystal that really has none."], "values": {"band_gap_eV": 1.93, "gap_type": "indirect", "least_direct_gap_eV": 2.04, "band_gap_with_spin_orbit_eV": 1.86, "sizes_of_the_largest_moments_within_atomic_spheres_μB": {"Cr": 3.2}}, "structure": {"cell": {"a": 8.036, "c": 6.849}, "sites": [["Cs", "2d", "1/3", "2/3", 0.2556], ["Li", "1a", 0, 0, 0], ["Cr", "1b", 0, 0, 0.5], ["I", "6i", 0.1626, 0.8374, 0.7326]], "relaxed_in": "r²SCAN+U+rVV10 (U = 1 eV on Cr)", "starting_structure": "a calculated one, made by putting other elements into a structure from the Materials Project or the Crystallography Open Database and relaxing it with the learned potential PET-OMat"}, "ground_state": {"method": "r²SCAN+U+rVV10", "program": "dft", "energy_above_hull_meV_per_atom": 0, "band_gap_eV": 1.23, "band_gap_with_spin_orbit_eV": 1.15, "magnetic_order": "antiferromagnetic"}, "notes_on_the_results": {"notes": ["The gap with spin–orbit coupling is HSE06's, less the 0.07 eV that the coupling takes from the gap in r²SCAN+U+rVV10 on this structure."]}, "run_times": {"this_property": ["HSE06 single point with band energies (20 atoms, 16 k-points, bands at 5 k-points, spin-polarised): 1.9 min on 32 vCPUs (Intel Xeon)."]}}